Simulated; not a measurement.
{"formula": "Ca2B2O5", "space_group": "P2_1/c", "property": "refractive index and optical absorption", "method": {"name": "r²SCAN by independent particles, moved to HSE06's gap, without excitons, local fields, phonons or spin–orbit coupling", "program": "dft", "known_error": "In our tests on 54 crystals with direct gaps over 1.2 eV, it missed the refractive index measured below the gap by 3% on average, while Abbe numbers were about a quarter too high, and absorption near the edge was often only half the measured."}, "notes": ["The onsets share the error of HSE06's gap. In our tests on 19 crystals other than halides to which it gave over 6 eV, HSE06 missed the measured gap, mostly an edge of absorption, by 0.65 eV on average, and was usually too narrow.", "The remaining notes are on the crystal's structure and ground state.", "The gap in r²SCAN is typically 20 to 30% too narrow, by our tests."], "caution": "The crystal's structure or ground state is in some doubt; see the notes after the results.", "structure": {"cell": {"a": 7.188, "b": 5.171, "c": 11.499, "beta": 93.23}, "sites": [["Ca", "4e", 0.119, 0.0621, 0.3673], ["Ca", "4e", 0.3756, 0.6, 0.1656], ["B", "4e", 0.1626, 0.0608, 0.0886], ["B", "4e", 0.3449, 0.5762, 0.4042], ["O", "4e", 0.0914, 0.5824, 0.6747], ["O", "4e", 0.1439, 0.1805, 0.5712], ["O", "4e", 0.2702, 0.5954, 0.5147], ["O", "4e", 0.3546, 0.1473, 0.8441], ["O", "4e", 0.3932, 0.695, 0.857]], "relaxed_in": "r²SCAN", "starting_structure": "a measured one from the Crystallography Open Database"}, "values": {"refractive_index_at_long_wavelengths": 1.65, "electronic_permittivity": 2.73, "refractive_index_at_589_nm": 1.67, "refractive_index_at_589_nm_by_polarisation": {"at 33° from a": 1.61, "at 30° from c": 1.69, "along b": 1.7}, "birefringence_at_long_wavelengths": 0.079, "birefringence_at_589_nm": 0.082, "abbe_number": 66, "onset_of_direct_absorption_at_1_per_μm_eV": 7.36, "onset_above_band_gap_eV": 0.75, "onset_of_direct_absorption_at_10_per_μm_eV": 8.06, "direct_absorption_at_589_nm_per_μm": 0, "efficiency_of_an_ideal_solar_cell_0.5_μm_thick_by_direct_absorption_percent": 0.0}, "ground_state": {"method": "r²SCAN", "program": "dft", "energy_above_hull_meV_per_atom": 5, "magnetic_order": "none"}, "notes_on_the_results": {"notes": ["Every transition is moved up by 1.13 eV, which makes the least direct gap 6.61 eV, as in HSE06. That is also its band gap.", "The transition across r²SCAN's least direct gap, at Γ, is forbidden or nearly so: its Kane energy 2|p|²/m is under 0.01 eV. The first transition at that point whose mean Kane energy is 1 eV or more lies 0.78 eV higher.", "Direct absorption that is under 1 per μm, but can still matter in a thick piece, begins at the least direct gap of 6.61 eV.", "Some polarisation reaches 1 per μm at 7.06 eV, and at 7.69 eV all of them do, a spread of 0.63 eV. The first polarisation lies along b and the last at 32° from a, 90° apart.", "Up to 14 eV, the mean ε₂, smoothed, has peaks of 3.4 at 9.4 eV and 3.7 at 10.8 eV.", "The remaining notes are on the crystal's structure and ground state.", "The crystal lies 5 meV per atom above another structure of this formula, a measured one (COD 9017592) in space group P2_1/c too but with its atoms arranged differently."]}, "run_times": {"this_property": ["HSE06 single point with band energies (36 atoms, 18 k-points, bands at 7 k-points): 44 s on 16 vCPUs (AMD EPYC).", "r²SCAN single point with independent-particle optics, 2 runs (36 atoms, 48 k-points): 17 s (1 k-point for the optics, 103 empty bands) and 4.5 min (137 empty bands) on 16 vCPUs (AMD EPYC).", "Together these used 89 vCPU-minutes."]}}